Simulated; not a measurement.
{"formula": "Ba2GaTaO6", "space_group": "R-3m", "property": "electric field gradients and quadrupole couplings", "method": {"name": "r²SCAN", "program": "dft", "known_error": "In our tests on 74 crystals, 83 quadrupole couplings of various elements lay typically 10% from the measured ones, and within 25% four times in five, though small ones can be far off."}, "notes": ["The gradients are for atoms at rest. Vzz is the tensor's principal value of largest size. A coupling is the size of eQVzz/h, for the isotope's tabulated quadrupole moment Q (Stone, IAEA, INDC(NDS)-0833, 2021). A site's number counts its element's sites in the structure's order.", "Spin–orbit coupling is left out, which can move the gradients at and beside Ta. In our tests it moved some heavy elements' by next to nothing, and Bi's in Bi₂Se₃ by over half.", "The remaining notes are on the crystal's structure and ground state.", "In a wide-gap oxide of Ti, V, Nb, Ta, Mo or W, the gap in r²SCAN is typically 0 to 15% below the measured edge of absorption, by our tests."], "structure": {"cell": {"a": 5.798, "c": 28.479}, "sites": [["Ba", "6c", 0, 0, 0.1285], ["Ba", "6c", 0, 0, 0.2822], ["Ga", "6c", 0, 0, 0.4051], ["Ta", "3a", 0, 0, 0], ["Ta", "3b", 0, 0, 0.5], ["O", "18h", 0.1543, 0.8457, 0.4566], ["O", "18h", 0.1636, 0.8364, 0.0398]], "relaxed_in": "r²SCAN", "starting_structure": "a calculated one from the Alexandria database"}, "values": {"sites": {"Ba1": {"Vzz_1e21_V_per_m2": 3.98, "asymmetry": 0.0, "isotope": "137Ba", "quadrupole_coupling_size_MHz": 22.7, "highest_NQR_line_MHz": 11.3}, "Ba2": {"Vzz_1e21_V_per_m2": -0.45, "asymmetry": 0.0, "isotope": "137Ba", "quadrupole_coupling_size_MHz": 2.54, "highest_NQR_line_MHz": 1.27}, "Ga": {"Vzz_1e21_V_per_m2": 1.31, "asymmetry": 0.0, "Vzz_axis": "along c", "isotope": "69Ga", "quadrupole_coupling_size_MHz": 5.41, "highest_NQR_line_MHz": 2.71}, "Ta1": {"Vzz_1e21_V_per_m2": 7.04, "asymmetry": 0.0, "isotope": "181Ta", "quadrupole_coupling_size_MHz": 540, "highest_NQR_line_MHz": 116}, "Ta2": {"Vzz_1e21_V_per_m2": -17.7, "asymmetry": 0.0, "isotope": "181Ta", "quadrupole_coupling_size_MHz": 1360, "highest_NQR_line_MHz": 291}, "O1": {"Vzz_1e21_V_per_m2": 3.78, "asymmetry": 0.18, "isotope": "17O", "quadrupole_coupling_size_MHz": 2.34, "highest_NQR_line_MHz": 0.696}, "O2": {"Vzz_1e21_V_per_m2": 5.62, "asymmetry": 0.06, "isotope": "17O", "quadrupole_coupling_size_MHz": 3.48, "highest_NQR_line_MHz": 1.04}}}, "ground_state": {"method": "r²SCAN", "program": "dft", "energy_above_hull_meV_per_atom": 42, "magnetic_order": "none"}, "notes_on_the_results": {"notes": ["By Löwdin's projections, Ga's p orbital along the axis of Vzz holds 0.46 electrons, and the two across it 0.46 each on average. These counts move charge from anions to cations, so they compare only between sites with like neighbours, and to about 0.03 electron. In our tests an imbalance of under 0.2 electron followed the gradient poorly.", "The remaining notes are on the crystal's structure and ground state.", "The crystal lies 42 meV per atom above another structure of this formula, one from Alexandria in space group Fm-3m."]}, "run_times": {"this_property": ["r²SCAN single point with electric field gradients (20 atoms, 196 k-points): 21 s on 4 vCPUs (AMD EPYC).", "r²SCAN single point (20 atoms, 196 k-points): 27 s on 4 vCPUs (AMD EPYC).", "Together these used 3.2 vCPU-minutes."]}}